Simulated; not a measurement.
{"title": "A matched pair for the selective deposition of Mo: MoF₆, with AcOH as the inhibitor, on Mo(110) and on SiO₂", "precursor": "MoF₆ [molybdenum hexafluoride]", "inhibitor": "AcOH [acetic acid]", "co-reactant": "H₂ [hydrogen]", "series": ["Selective deposition: each precursor, after AcOH [acetic acid], on two surfaces. The first is bare Mo(110), and the second is amorphous SiO₂ with 4.1 OH per nm²", "Selective deposition: MoF₆ [molybdenum hexafluoride], after each inhibitor, on two surfaces. The first is bare Mo(110), and the second is amorphous SiO₂ with 4.1 OH per nm²"], "method": "Plane-wave PAW DFT, on periodic slabs. Learned potentials quenched any glass and proposed the poses and paths, and r²SCAN+rVV10 refined the lowest, so it gives the structures, bond lengths and charges. The other functionals' energies are single points on those structures, with hybrids only where the slab has a gap. A lower pose or path may exist, and only a few sorts of first reaction were searched. On a layer those were up to three sorts at what is left of the surface, and one attack on the inhibitor.", "known_errors": "Such calculations failed our test of whether they predict a measured selectivity. A kinetic rule, which we fixed beforehand, turned their energies into a call of growth on one surface, on the other, or with no selectivity. It was right for 22 of 50 published cases (44%), where always saying “no selectivity” is right for 25. Of the 25 selective cases it got 6 and had 3 backwards, and it called 9 of the other 25 selective. Where all the functionals agreed it was right for 19 of 38. On 24 further cases it got 11, as does that same guess. This tests the slabs, the energies and that rule together, and says nothing of any one energy's accuracy. The simpler comparisons of rates that are given here weren't tested themselves, and neither they nor the methods' agreement should be read as a forecast of whether or where a film grows. Each surface is one small, ideal patch, which is taken to stay as it is. A rate is that of the most reactive site that was found, however scarce, so a face with few such sites can seem as reactive as one with many. Steps, grain boundaries, dirt, later reactions, the precursor's decomposition in the gas and the growth of nuclei are left out, so a ratio of first steps' rates isn't a film's selectivity. This method's transition states missed our check against measurements: r²SCAN+rVV10 put 18 of 19, mostly of small molecules on silicon and metals, lower against the gas than experiments do, and was off by 0.38 eV on average (76% of their mean size, or 3.7 decades in a rate at 250 °C), and rev-vdW-DF2 by 0.30 eV (59%). A second check judged r²SCAN+rVV10's mean errors by pass marks that we fixed beforehand. Its measurements are mostly of small molecules, and its desorptions mostly of weakly bound ones, near 200 K. The 55 free-energy barriers to desorption from metals were 22% off, mostly too high, which passes, but is no better than guessing one value for all (rev-vdW-DF2 was 30% off, mostly too low, and misses). Without Au and Ag r²SCAN+rVV10's error is 32%, which would miss. The 31 on bare oxides and graphite were 18% off, which passes (rev-vdW-DF2 was 29% off, and misses). The 20 prefactors of desorption were 1.5 decades off, mostly too high, which only just passes, but is no better than guessing one value for all. The 16 free-energy barriers to a first reaction on metals were 26% off, mostly too low, which misses (rev-vdW-DF2 was 26% off, mostly too low, and misses). The 14 free-energy barriers to a layer's decomposition on metals were 51% off, mostly too high, which misses, and is no better than guessing one value for all (rev-vdW-DF2 was 50% off, and misses). The worst was four times too high, in a perfect layer that left its fragments no free site, and 3 more layers gave no value. The 10 chances that a precursor reacts at a collision were 4.2 decades off, too high in 8, which misses, and is no better than guessing one value for all (rev-vdW-DF2 was 4.0 decades off, too high in 8, and misses). About half of those references are our estimates from the dose that saturates a face, whereas the calculation is for its best site. The 12 chances that H₂ or CH₄ reacts at a collision with a metal were 1.6 decades off, too high in 12, which passes (rev-vdW-DF2 was 1.0 decades off, too high in 10, and passes). The 43 full layers' densities were 27% off, which misses. On metals the outcome was right for 42 of 43 molecules that react on heating, and 18 of 27 that leave whole, which misses. Another 5 of its slowest cases hadn't ended. No rate was checked for a precursor of Mo, Ru or Hf, on a native oxide, or for any precursor on a layer. The SiO₂ slab isn't in its lowest form. The values here count from the slab as it was prepared, unless they say otherwise.", "definitions": "Energies are electronic ones, in eV, with no zero-point term. A binding energy, a top and a reaction energy count from the surface and the molecule apart, and are negative where they lie lower. A reaction's top is its highest saddle, or what stands in for one, and its products may lie higher still. Its barrier is that top above the whole molecule's bound state, as it's given. No barrier was searched between that state and the gas or a path's start, so the desorption barrier is taken as the binding's size. A reaction's values are those of the site where its path was followed, and its product may lie lower at another. A table of the fastest reaction's rates takes each method's own fastest at each temperature. But on a layer each reaction's way in from the gas was followed too, and gives the top where it's the harder step. A layer's loss counts from the intact layer, with any co-reactant apart. It's that of one of the better-held molecules, so a weaker one may go sooner, and the last ones later. A method that has no value for it is given r²SCAN+rVV10's in the fates. Those and the uptakes are a freshly dosed layer's, before any co-reactant. A star marks what is bound to the surface, and ·H a molecule or ligand that has taken up a hydrogen.", "rates": {"about": "Rates are by transition-state theory, from each named method's energies on r²SCAN+rVV10's structures, with a value for each temperature. The spread is the range of the methods' logarithms. rev-vdW-DF2 and optB88-vdW are close kin, so their agreement shows little. Gases are ideal, with their translation, rigid rotation, symmetry number and spin. Calculated vibrations are r²SCAN+rVV10's harmonic ones, of the whole molecule and of the surface's light atoms that it engages. A small imaginary one counts as real, and any under 50 cm⁻¹ is raised to that. Vibrations from the clean face are r²SCAN+rVV10's harmonic ones for the same sort of state without the inhibitor, so they leave out any entropy that crowding takes. Estimated vibrations come from a rule of ours, which turns a gas's rigid motions into soft vibrations and is fitted to calculated ones, so their prefactors are only typical ones. On 919 calculated states, most of them outside that fit, it misses the free energy's thermal part by 12% on average (about 13-fold in a rate at 280 °C), and by far more with bulky ligands, so it's shifted to match a like calculated state where there is one. Every site is taken to cover 0.2 nm², to match the calculated one, to ignore its neighbours and to trap each molecule that strikes it while it's empty. Desorption follows from that by detailed balance. “At once” marks a constant over kT/h, about 10¹³ s⁻¹, where this theory fails and no spread is given. A reaction's rate is how fast an unreacted site is converted for good, if that were its only reaction. A product can fall back until its by-product leaves, or until a further step uses it up, which is assumed to take a second. Only the time that a site spends unreacted is counted, so a rate can exceed that step's. A reaction with no barrier, whose product lies below the bound molecule, is taken straight from the gas, with no wait as that molecule, so its rate is an upper limit. A layer's group that leaves as a molecule counts as lost only once it's in the gas. An H atom that splits off an arriving molecule on a metal is assumed not to return. The rate includes the wait for a molecule, so it can't exceed the collisions, and methods that all reach that limit may still differ on the barrier. Tunnelling, other conformers and a weakly bound molecule's free gliding are left out, so the spread isn't the whole error. These are single steps on an ideal face, and not rates of growth.", "celsius": [250, 400, 550], "pressures_Pa": {"precursor": 10, "inhibitor": 100, "co-reactant": 100}}, "surfaces": {"Mo(110)": {"is": "bare Mo(110)", "work_function_eV": {"r²SCAN+rVV10": 4.74}}, "SiO₂": {"is": "amorphous SiO₂ with 4.1 OH per nm²", "note": "This is one patch of 1.5 nm² of one glass, whose sites differ from each other and from other patches'. It has strained small rings, and hollows about 5 Å deep.", "slab's_band_edges_from_the_vacuum_eV": {"r²SCAN+rVV10": {"highest_filled": -8.15, "lowest_empty": -1.93}, "HSE06-D3(BJ)": {"highest_filled": -9.09, "lowest_empty": -1.75}}}}, "precursor_on_the_clean_surfaces": {"Mo(110)": {"cell": "1.12 nm², 64 atoms before the gas, 3×3 k-points and 570 eV", "whole_molecule": {"held_by": "4 bonds between its F and the face's Mo and 2 bonds between its Mo and the face's Mo", "shortest_distances_Å": {"its F to the face's Mo": 2.07, "its Mo to the face's Mo": 3.21}, "its_most_stretched_bond": "Mo–F, by 13%", "bader_charge_of_the_bound_molecule_e": -1.64, "binding_energy_eV": {"r²SCAN+rVV10": -3.39, "rev-vdW-DF2": -2.59, "optB88-vdW": -2.79, "spread": "0.80 eV (24%)"}, "vibrations": "calculated", "desorption": {"log10_prefactor_per_second_at_400_C": 15.7, "log10_rate_constant_per_second": {"r²SCAN+rVV10": [-15.9, -8.8, -4.3], "rev-vdW-DF2": [-8.1, -2.8, 0.6], "optB88-vdW": [-10.0, -4.3, -0.7], "spread": [7.8, 6.0, 4.9]}}}, "fastest_reaction_by_r²SCAN+rVV10_at_400_C": {"equation": "MoF₆ → MoF₄* + F* + F*", "doubts": ["Some of these results are doubtful; see the notes after them."], "sort": "a reaction in which its Mo–F bond parts", "bader_charge_of_the_gas's_atoms_at_its_end_e": -3.02, "reaction_energy_eV": {"r²SCAN+rVV10": -6.16, "rev-vdW-DF2": -5.26, "optB88-vdW": -5.4, "spread": "0.90 eV (15%)"}, "vibrations": "calculated", "notes_on_the_results": {"doubts": ["No barrier was found on the path to its product, so its rate is an upper limit.", "Its reaction energy is that of a lower form of the product, to which no way was calculated."]}}, "other_reactions": [{"equation": "MoF₆ → MoF₄* + F* + F*, in which further bonds part too", "doubts": ["Some of these results are doubtful; see the notes after them."], "r²SCAN+rVV10": {"reaction_energy_eV": -6.08}, "notes_on_the_results": {"doubts": ["Bonds other than its own changed too, and the energies include that.", "Its reaction energy is that of a lower form of the product, to which no way was calculated."]}}]}, "SiO₂": "It isn't given here."}, "inhibitor_on_the_clean_surfaces": {"Mo(110)": {"cell": "1.12 nm², 64 atoms before the gas, 3×3 k-points and 540 eV", "doubts": ["Some of these results are doubtful; see the notes after them."], "whole_molecule": {"held_by": "1 bond between its C and the face's Mo and 4 bonds between its O and the face's Mo", "shortest_distances_Å": {"its C to the face's Mo": 2.16, "its O to the face's Mo": 2.13}, "its_most_stretched_bond": "C–O, by 20%", "bader_charge_of_the_bound_molecule_e": -1.01, "binding_energy_eV": {"r²SCAN+rVV10": -1.94, "rev-vdW-DF2": -1.69, "optB88-vdW": -1.72, "spread": "0.25 eV (13%)"}, "vibrations": "calculated", "desorption": {"log10_prefactor_per_second_at_400_C": 18.4, "log10_rate_constant_per_second": {"r²SCAN+rVV10": [0.3, 4.4, 6.9], "rev-vdW-DF2": [2.8, 6.3, 8.5], "optB88-vdW": [2.5, 6.1, 8.3], "spread": [2.5, 1.9, 1.6]}}}, "fastest_reaction_by_r²SCAN+rVV10_at_400_C": {"equation": "AcOH → C₂H₃O* + O* + H*, in which further bonds part too", "sort": "scission of its O–H bond", "lengths_at_its_top_Å": {"O–H, parting": 1.26}, "bader_charge_of_the_gas's_atoms_at_its_end_e": -2.68, "reaction_energy_eV": {"r²SCAN+rVV10": -4.46, "rev-vdW-DF2": -4.04, "optB88-vdW": -4.04, "spread": "0.42 eV (9%)"}, "vibrations": "calculated", "log10_prefactor_per_second_at_400_C": 13.2, "notes_on_the_results": {"doubts": ["Bonds other than its own changed too, and the energies include that."]}}, "other_reactions": [{"equation": "AcOH → C₂H₃O₂* + H*, by C–H scission", "doubts": ["Some of these results are doubtful; see the notes after them."], "r²SCAN+rVV10": {"reaction_energy_eV": -2.2}, "notes_on_the_results": {"doubts": ["Its reaction energy is that of a lower form of the product, to which no way was calculated."]}}], "notes_on_the_results": {"doubts": ["The bound molecule has a bond far longer than in the gas (C–O, by 20%), so it's only loosely called whole."]}}, "SiO₂": {"cell": "1.45 nm², 101 atoms before the gas, 1×1 k-points and 540 eV", "whole_molecule": {"held_by": "2 hydrogen bonds between its O and the face's H and 1 hydrogen bond between its H and the face's O", "shortest_distances_Å": {"its O to the face's H": 1.74, "its H to the face's O": 1.82}, "bader_charge_of_the_bound_molecule_e": 0.03, "binding_energy_eV": {"r²SCAN+rVV10": -1.1, "rev-vdW-DF2": -1.05, "optB88-vdW": -1.18, "HSE06-D3(BJ)": -1.12, "ωB97M-V": -1.06, "spread": "0.13 eV (12%)"}, "vibrations": "calculated", "desorption": {"log10_prefactor_per_second_at_400_C": 17.6, "log10_rate_constant_per_second": {"r²SCAN+rVV10": [8.2, 10.3, 11.6], "rev-vdW-DF2": [8.7, 10.7, 11.9], "optB88-vdW": [7.4, 9.7, 11.1], "HSE06-D3(BJ)": [8.0, 10.2, 11.5], "ωB97M-V": [8.6, 10.6, 11.8], "spread": [1.3, 1.0, 0.8]}}}, "fastest_reaction_by_r²SCAN+rVV10_at_400_C": {"equation": "OH* + AcOH → OAc* + H₂O", "sort": "condensation of its O–H with the face's O–H group", "lengths_at_its_top_Å": {"O–H, parting": 1.17, "Si–O, parting": 1.78, "H–O, forming": 1.22, "Si–O, forming": 1.84}, "reaction_energy_with_the_by_product_in_the_gas_eV": {"r²SCAN+rVV10": 0.02, "rev-vdW-DF2": 0.08, "optB88-vdW": -0.01, "HSE06-D3(BJ)": 0.03, "ωB97M-V": -0.02, "spread": "0.10 eV"}, "the_same_with_the_product_settled_to_a_lower_form_which_the_rates_do_not_use_eV": {"r²SCAN+rVV10": -0.14, "rev-vdW-DF2": -0.14, "optB88-vdW": -0.2, "HSE06-D3(BJ)": -0.17, "ωB97M-V": -0.16, "spread": "0.06 eV (43%)"}, "desorption_barrier_of_the_by_product_eV": {"r²SCAN+rVV10": 0.55, "rev-vdW-DF2": 0.53, "optB88-vdW": 0.59, "HSE06-D3(BJ)": 0.54, "ωB97M-V": 0.48, "spread": "0.11 eV (20%)"}, "vibrations": "calculated", "log10_prefactor_per_second_at_400_C": 12.3}, "other_reactions": [{"equation": "AcOH → OAc* + H*, by O–H scission, opening one of the face's Si–O bonds", "doubts": ["Its top is the highest structure on the lowest way through all that DFT's search calculated, and may be no true saddle.", "Some of these results are doubtful; see the notes after them."], "r²SCAN+rVV10": {"reaction_energy_eV": -0.92}, "notes_on_the_results": {"doubts": ["At 400 °C its product mostly falls back.", "Its top has no imaginary vibration among the atoms that were moved, so it's very flat, or needs more of the face to move."]}}]}}, "inhibitor_layers": {"Mo(110)": {"form": "a layer of C₂H₃O and O from AcOH, held by C–Mo and O–Mo bonds (AcOH → C₂H₃O* + O* + ½ H₂)", "doubts": ["Some of these results are doubtful; see the notes after them."], "molecules_in_the_cell": 6, "molecules_per_nm2": 3.9, "height_Å": 3.7, "bonds_to_the_face_of_its_largest_fragment": {"C–Mo": {"for_each_molecule": 2.8, "mean_Å": 2.27}, "O–Mo": {"for_each_molecule": 2.7, "mean_Å": 2.21}}, "share_of_the_face_hidden_from_above": 0.85, "widest_opening_from_above_Å": 1.7, "widest_opening_with_one_missing_Å": 2.7, "energy_of_adding_the_first_eV": {"r²SCAN+rVV10": -3.98, "rev-vdW-DF2": -3.7, "optB88-vdW": -3.73, "spread": "0.28 eV (7%)"}, "loss_by_heat": {"equation": "C₂H₃O* → CH₃* + CO*", "doubts": ["An acid's layer on a metal may also decompose by C–O or C–H scission, which wasn't searched, and so may go far sooner than this.", "Some of these results are doubtful; see the notes after them."], "vibrations": "calculated and estimated", "notes_on_the_results": {"doubts": ["By r²SCAN+rVV10 at 400 °C its product mostly falls back, so its rate of crossing is an upper limit on its decomposing by this path.", "In C₂H₃O* → CH₃* + CO* nothing was followed to the gas. Its products lie where the path ended, which may be far above their lowest places. So the molecule may decompose nearly as fast as it crosses that top."]}}, "loss_by_H₂": {"equation": "C₂H₃O* + H₂ → C₂H₄O + H*", "doubts": ["Some of these results are doubtful; see the notes after them."], "vibrations": "calculated", "notes_on_the_results": {"doubts": ["The layer is crowded, in that its weakest molecule gains 1.1 eV less than a lone one in r²SCAN+rVV10. Any one molecule's loss can relieve that, so a fast loss may only thin the layer."]}}, "notes_on_the_results": {"doubts": ["A lone molecule's first product reacted further as DFT relaxed it, and the layer is of what it became. In a crowded layer that might not happen."]}}, "SiO₂": {"form": "a layer of C₂H₃O₂ from AcOH, held by O–Si bonds, in place of some of the face's OH (AcOH + OH* → C₂H₃O₂* + H₂O)", "molecules_in_the_cell": 5, "molecules_per_nm2": 3.4, "height_Å": 2.2, "bonds_to_the_face": {"O–Si": {"for_each_molecule": 1.0, "mean_Å": 1.65}}, "hydrogen_bonds": {"the face's O–H to its O": {"for_each_molecule": 0.2, "mean_Å": 1.73}}, "share_of_the_face_hidden_from_above": 0.6, "widest_opening_from_above_Å": 4.5, "widest_opening_with_one_missing_Å": 7.0, "face's_protons_left_in_the_cell": {"O–H": 1}, "energy_of_adding_the_first_eV": {"r²SCAN+rVV10": -0.14, "rev-vdW-DF2": -0.14, "optB88-vdW": -0.2, "HSE06-D3(BJ)": -0.17, "ωB97M-V": -0.16, "spread": "0.06 eV (43%)"}, "loss_by_heat": {"equation": "C₂H₃O₂* + H* → AcOH", "doubts": ["Some of these results are doubtful; see the notes after them."], "reaction_energy_with_the_by_product_in_the_gas_eV": {"r²SCAN+rVV10": 1.58, "rev-vdW-DF2": 1.35, "optB88-vdW": 1.54, "HSE06-D3(BJ)": 1.57, "ωB97M-V": 1.6, "spread": "0.25 eV (16%)"}, "vibrations": "calculated", "notes_on_the_results": {"doubts": ["The step C₂H₃O₂* + H* → AcOH uses up a cell's 1 remaining acidic H, so by itself it can take at most 1 of its 5 molecules, and only thins the layer.", "The layer is crowded, in that its weakest molecule gains 0.3 eV less than a lone one in r²SCAN+rVV10. Any one molecule's loss can relieve that, so a fast loss may only thin the layer."]}}, "loss_by_H₂": {"equation": "C₂H₃O₂* + H₂ → AcOH + H*", "doubts": ["Some of these results are doubtful; see the notes after them."], "vibrations": "calculated", "notes_on_the_results": {"doubts": ["The layer is crowded, in that its weakest molecule gains 0.3 eV less than a lone one in r²SCAN+rVV10. Any one molecule's loss can relieve that, so a fast loss may only thin the layer."]}}}}, "precursor_on_a_full_layer": {"Mo(110)": {"note": "These take the layer as given, though r²SCAN+rVV10 doesn't show it to stay at 250 or 400 or 550 °C.", "cell": "1.54 nm², with 130 atoms in the slab and its layer, 2×2 k-points and a cutoff of 570 eV", "doubts": ["Some of these results are doubtful; see the notes after them."], "whole_molecule": {"held_by": "the charge that it has traded with the surface, with no bond or hydrogen bond, going by distances", "shortest_distances_Å": {"its F to an inhibitor's H": 2.16}, "height_of_its_Mo_above_the_undisturbed_layer's_highest_heavy_atom_Å": 1.4, "bader_charge_of_the_bound_molecule_e": -0.73, "binding_energy_eV": {"r²SCAN+rVV10": -1.28, "rev-vdW-DF2": -0.96, "optB88-vdW": -1.19, "spread": "0.32 eV (25%)"}, "vibrations": "estimated", "desorption": {"log10_prefactor_per_second_at_400_C": 15.3, "log10_rate_constant_per_second": {"r²SCAN+rVV10": [4.3, 6.8, 8.4], "rev-vdW-DF2": [7.4, 9.2, 10.3], "optB88-vdW": [5.2, 7.5, 8.9], "spread": [3.1, 2.4, 1.9]}}}, "fastest_reaction_by_r²SCAN+rVV10_at_400_C": {"equation": "[O]* + MoF₆ → F* + [O]MoF₅*, where the inhibitor's group is in square brackets, and the product has changes beyond this equation (with all the products on the surface, 1 more F parted from the Mo)", "doubts": ["What leaves is a radical, with one unpaired electron.", "Some of these results are doubtful; see the notes after them."], "sort": "an attack at the O that anchors the inhibitor, with a ligand going to the face's Mo", "reaction_energy_eV": {"r²SCAN+rVV10": -2.22, "rev-vdW-DF2": -1.47, "optB88-vdW": -1.78, "spread": "0.75 eV (34%)"}, "vibrations": "estimated", "notes_on_the_results": {"doubts": ["No barrier was found on the path to its product. By r²SCAN+rVV10 at 400 °C its product mostly falls back, so its rate rests on the assumed further step, and would be higher if that is quicker.", "That nothing hinders its way from the gas is the learned potential's finding alone.", "The surface without what leaves was built afresh from the undisturbed layer, which gave a lower form than the search's own. No path to that form was searched.", "Other bonds changed too, or an inhibitor was pushed up, and the energies include that."]}}, "other_reactions": [{"equation": "MoF₆ → MoF₄* + F* + F*", "doubts": ["Some of these results are doubtful; see the notes after them."], "r²SCAN+rVV10": {"reaction_energy_eV": -2.13}, "notes_on_the_results": {"doubts": ["No barrier was found.", "At 400 °C its product mostly falls back.", "That nothing hinders its way from the gas is the learned potential's finding alone."]}}, {"doubts": ["Some of these results are doubtful; see the notes after them."], "r²SCAN+rVV10": {"reaction_energy_eV": -2.22}, "notes_on_the_results": {"doubts": ["Its top is a constrained structure, and no saddle.", "At 400 °C its product mostly falls back.", "Its top is a structure with its reacting bonds held near the proposed lengths, since DFT's own scan from there met no smooth crest (a tenth of such scans rose by over 0.2 eV and then fell).", "Other bonds changed too, or an inhibitor was pushed up, and the energies include that."]}}, {"equation": "MoF₆ → its products* (Mo–F parted)", "doubts": ["Some of these results are doubtful; see the notes after them."], "r²SCAN+rVV10": {"reaction_energy_eV": -2.04}, "notes_on_the_results": {"doubts": ["No barrier was found.", "At 400 °C its product mostly falls back.", "That nothing hinders its way from the gas is the learned potential's finding alone."]}}], "notes_on_the_results": {"doubts": ["The bound precursor is partly or wholly an ion, with no bond to the face or the layer. Such ions repel, so this binding holds only for about one to a cell, and doesn't show that they would fill the sites. No hybrid checked that transfer of charge, which semilocal functionals tend to overstate."]}}, "SiO₂": {"note": "These take the layer as given, though r²SCAN+rVV10 doesn't show it to stay at 250 or 400 or 550 °C.", "cell": "1.45 nm², with 126 atoms in the slab and its layer, 1×1 k-points and a cutoff of 570 eV", "whole_molecule": {"held_by": "bonding of its Mo to an inhibitor's O", "shortest_distances_Å": {"its Mo to an inhibitor's O": 2.27}, "height_of_its_Mo_above_the_undisturbed_layer's_highest_heavy_atom_Å": -0.5, "bader_charge_of_the_bound_molecule_e": -0.16, "binding_energy_eV": {"r²SCAN+rVV10": -0.53, "rev-vdW-DF2": -0.24, "optB88-vdW": -0.44, "HSE06-D3(BJ)": -0.36, "spread": "0.29 eV (55%)"}, "vibrations": "estimated", "desorption": {"log10_rate_constant_per_second": {"r²SCAN+rVV10": ["at once", "at once", "at once"], "rev-vdW-DF2": ["at once", "at once", "at once"], "optB88-vdW": ["at once", "at once", "at once"], "HSE06-D3(BJ)": ["at once", "at once", "at once"]}}}, "other_reactions": [{"equation": "O–H* + MoF₆ → O–MoF₅* + HF", "r²SCAN+rVV10": {"reaction_energy_with_the_by_product_in_the_gas_eV": 0.88}}, {"equation": "MoF₆ → MoF₅* + F*", "doubts": ["Some of these results are doubtful; see the notes after them."], "r²SCAN+rVV10": {"reaction_energy_eV": -0.18}, "notes_on_the_results": {"doubts": ["At 400 °C its product mostly falls back.", "Its saddle wasn't followed down to the reactants and the products.", "Other bonds changed too, or an inhibitor was pushed up, and the energies include that."]}}]}}, "precursor_on_a_layer_with_one_molecule_missing": {"Mo(110)": {"note": "These take the layer as given, though r²SCAN+rVV10 doesn't show it to stay at 250 or 400 or 550 °C.", "cell": "1.54 nm², with 123 atoms in the slab and its layer, 2×2 k-points and a cutoff of 570 eV", "not_searched": ["No further reaction was searched, since in the learned potential the precursor reacts freely with the face itself."], "whole_molecule": "No adsorbed state in which it stays whole is given.", "other_reactions": [{"equation": "MoF₆ → its products* (Mo–F parted)", "doubts": ["Some of these results are doubtful; see the notes after them."], "r²SCAN+rVV10": {"reaction_energy_eV": -2.1}, "notes_on_the_results": {"doubts": ["No barrier was found.", "At 400 °C its product mostly falls back.", "That nothing hinders its way from the gas is the learned potential's finding alone."]}}], "notes_on_the_results": {"doubts": ["No sound bound state of the whole precursor was found, but a pose reacted as DFT relaxed it."]}}, "SiO₂": {"note": "These take the layer as given, though r²SCAN+rVV10 doesn't show it to stay at 250 or 400 or 550 °C.", "cell": "1.45 nm², with 121 atoms in the slab and its layer, 1×1 k-points and a cutoff of 570 eV", "whole_molecule": {"held_by": "bonding of its Mo to the face's O", "shortest_distances_Å": {"its Mo to the face's O": 2.28}, "height_of_its_Mo_above_the_undisturbed_layer's_highest_heavy_atom_Å": -1.6, "bader_charge_of_the_bound_molecule_e": -0.16, "binding_energy_eV": {"r²SCAN+rVV10": -0.42, "rev-vdW-DF2": -0.09, "optB88-vdW": -0.31, "HSE06-D3(BJ)": -0.25, "spread": "0.33 eV (79%)"}, "vibrations": "estimated", "desorption": {"log10_rate_constant_per_second": {"r²SCAN+rVV10": ["at once", "at once", "at once"], "rev-vdW-DF2": ["at once", "at once", "at once"], "optB88-vdW": ["at once", "at once", "at once"], "HSE06-D3(BJ)": ["at once", "at once", "at once"]}}}, "other_reactions": [{"equation": "O–H* + MoF₆ → O–MoF₅* + HF", "r²SCAN+rVV10": {"reaction_energy_with_the_by_product_in_the_gas_eV": -0.06}}, {"equation": "MoF₆ → MoF₅* + F*", "doubts": ["Some of these results are doubtful; see the notes after them."], "r²SCAN+rVV10": {"reaction_energy_eV": -0.06}, "notes_on_the_results": {"doubts": ["At 400 °C its product mostly falls back.", "Its saddle wasn't followed down to the reactants and the products.", "Other bonds changed too, or an inhibitor was pushed up, and the energies include that."]}}]}}}